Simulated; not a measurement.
{"formula": "AlPS4", "space_group": "I222", "property": "relaxed structure and formation energy", "method": {"name": "r²SCAN+rVV10", "program": "dft", "known_error": "On crystals of molecules or chains in our tests, it missed measured formation enthalpies by 0.07 eV per atom and volumes by 3% on average. Its competing phases and elements may have used any of our builds. Put on one zero, their energies agreed within 0.13 meV per atom in nine of ten, but about one magnetic run in fifty ended in another state."}, "notes": ["A learned potential took the relaxation's first steps, and DFT finished it. No distortion of lower symmetry was looked for, except any that an order of spins or orbitals brings, so the crystal may be unstable against one.", "The hull is built from a list of measured and predicted phases of these elements, in the same method. Most of those were relaxed by a learned potential and then loosely by DFT, which in a few left the potential's cell as it was.", "Through its 4 S, Al shares edges with 2 P. Through its 4 S, P shares edges with 2 Al.", "The formation energy is relative to fcc Al, black P (measured enthalpies usually start from red P or else from white P, which lies higher) and orthorhombic S₈.", "The gap in r²SCAN+rVV10 is typically 20 to 30% too narrow, by our tests."], "values": {"formation_energy_eV_per_atom": -0.679, "energy_above_hull_meV_per_atom": 10, "cohesive_energy_eV_per_atom": 3.94, "band_gap_eV": 2.75, "gap_is_direct": false, "least_direct_gap_eV": 2.95, "density_g_per_cm3": 2.11, "volume_Å3_per_atom": 24.41, "magnetic_order": "none", "dimensions_of_bonding": 1, "is_polar": false, "nearest_neighbours_Å": {"P–S": 2.06, "Al–S": 2.26}, "neighbours": {"Al": "4 S at 2.26 Å [AlS₄ tetrahedron, angles 92 to 120°]", "P": "4 S at 2.06 Å", "S": "1 P at 2.06 Å and 1 Al at 2.26 Å (P–S–Al 82°)"}, "lowest_mixture_of_other_formulas": [{"formula": "Al2P4S13", "space_group": "P-1", "share_of_atoms": 0.792, "formation_energy_eV_per_atom": -0.515, "structure_is_by_analogy": true}, {"formula": "Al2S3", "space_group": "I4_1/amd", "share_of_atoms": 0.208, "formation_energy_eV_per_atom": -1.26, "structure_is_from": "the Materials Project"}], "energy_above_that_mixture_meV_per_atom": -9}, "measured": ["Measured on AlPS4 (P222): volume 23.99 Å³/atom (diffraction)."], "structure": {"cell": {"a": 5.652, "b": 5.681, "c": 9.124}, "sites": [["Al", "2a", 0, 0, 0], ["P", "2b", 0.5, 0, 0], ["S", "8k", 0.2233, 0.2941, 0.3765]], "relaxed_in": "r²SCAN+rVV10", "before_relaxation": {"source": "a calculated one from the Materials Project", "space_group": "I222", "cell": {"a": 5.664, "b": 5.913, "c": 9.306}, "sites": [["Al", "2a", 0, 0, 0], ["P", "2b", 0.5, 0, 0], ["S", "8k", 0.223, 0.3043, 0.3785]]}}, "notes_on_the_results": {"notes": ["The strongest bonds, judged by their lengths, form chains, and the shortest contact between those is S–S at 3.67 Å.", "The crystal lies 10 meV per atom above another structure of this formula, one built by analogy with a form of GaPS₄, in space group P2_1/c. That structure has a formation energy of −0.689 eV per atom and 23.1 Å³ per atom, and is listed with 24 atoms in its primitive cell. On its own mesh of k-points, that structure's gap is 2.7 eV in r²SCAN+rVV10.", "No moments survive from a start with parallel spins.", "The band gap is indirect, from a point near k = (0, 0.58, 0) to the zone-boundary point k = (0, 0, 1). The least direct gap lies at the zone-boundary point k = (0, 0, 1). Here k is in the reciprocal axes of the conventional cell."]}, "run_times": {"relaxation_and_ground_state": ["r²SCAN+rVV10 single point (6 atoms, 72 k-points, spin-polarised): 9 s on 4 vCPUs (AMD EPYC).", "r²SCAN+rVV10 relaxation (6 atoms, 72 k-points, 7 steps): 12 s on 4 vCPUs (AMD EPYC).", "r²SCAN+rVV10 relaxation (6 atoms, 245 k-points, 2 steps): 5 s on 16 vCPUs (AMD EPYC).", "r²SCAN+rVV10 single point with band energies, 3 runs (6 atoms, 72 k-points): from 7 s (bands at 10 k-points) to 11 s (bands at 74 k-points) on 4 vCPUs (AMD EPYC), summing to 26 s.", "Together these used 4.5 vCPU-minutes."]}}